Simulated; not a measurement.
{"formula": "UIBr6", "space_group": "C2/m", "property": "magnetic ground state among collinear orders", "method": {"name": "r²SCAN+rVV10", "program": "dft", "known_error": "On compounds of Ce, Yb and the actinides in our tests, it told rightly whether a magnet has a net moment or is an antiferromagnet in 29 of 41, and gave moments to 30 of 43 that have no magnetic order. Its competing phases and elements may have used any of our builds. Put on one zero, their energies agreed within 0.13 meV per atom in nine of ten, but about one magnetic run in fifty ended in another state."}, "notes": ["The moments are spins alone, and a site's is that within a sphere whose radius is about 0.4 of its atom's shortest bond.", "A label such as Br2 counts that element's sites, in the structure's order.", "The values with spin–orbit coupling rest on a further run, with no atom moved and the spins started along c. All the others leave it out. A small change in an actinide's spin doesn't show that the coupling matters little.", "A partly filled 5f shell has several states in r²SCAN, and a calculation can end in one that is up to 0.1 eV per atom above the lowest, with another gap and another ranking of the magnetic orders.", "The moments on uranium are the spins alone, without the orbital moment, which opposes the spin and is usually as large or larger. The real moments on uranium, and their order, may be quite different, or they may vanish.", "r²SCAN puts the filled 5f levels of uranium too high and the empty ones too low, so the real gap may be much wider than r²SCAN's, as it was by 1.5 to 2 eV in our tests of three dioxides.", "With spin–orbit coupling a gap in r²SCAN+rVV10 is usually too narrow, so it needn't be nearer the real one than the gap without."], "caution": "Some of these results are doubtful; see the notes after them.", "structure": {"cell": {"a": 6.949, "b": 11.319, "c": 8.538, "beta": 110.48}, "sites": [["U", "2a", 0, 0, 0], ["I", "2d", 0, 0.5, 0.5], ["Br", "4i", 0.4296, 0, 0.1679], ["Br", "8j", 0.0475, 0.1632, 0.7958]], "relaxed_in": "r²SCAN+rVV10", "starting_structure": "a calculated one from the Alexandria database"}, "values": {"magnetic_order": "ferromagnetic", "kind_of_order_is_decided_in_this_method": false, "net_moment_μB_per_formula_unit": 1.0, "magnetisation_T": 0.037, "site_moments_μB": {"U": 1.19, "Br2": -0.05}, "with_spin_orbit": {"sizes_of_spin_moments_μB": {"U": 1.09}, "net_spin_moment_μB_per_formula_unit": 0.94}, "without_it_on_the_same_k_points": {"sizes_of_spin_moments_μB": {"U": 1.19}, "net_spin_moment_μB_per_formula_unit": 1.0}, "list_of_orders": [{"order": "spins opposed in all of the U–U pairs at 6.64 Å and none at 8.54 Å", "energy_meV_per_magnetic_atom": -0.1}, {"order": "spins opposed in half of the U–U pairs at 6.64 Å and all at 8.54 Å", "energy_meV_per_magnetic_atom": -0.1}, {"order": "spins opposed in all of the U–U pairs at 6.64 Å and all at 8.54 Å", "energy_meV_per_magnetic_atom": 0.0}, {"order": "parallel spins", "energy_meV_per_magnetic_atom": 0}]}, "ground_state": {"method": "r²SCAN+rVV10", "program": "dft", "energy_above_hull_meV_per_atom": 35}, "notes_on_the_results": {"notes": ["By their coarse meshes of k-points, the list's energies can be several meV off.", "The lowest orders that were compared lie within 1 meV per magnetic atom of each other, so in this method the crystal would order only below about 10 K, if at all, unless other pairs of spins couple more strongly.", "The magnetic order is undecided, since the lowest states are too close to rank with confidence. One of them has opposed spins and no net moment, and the values are for another.", "No state is clearly lower than this one, of those found from 11 collinear starts. The list's distances and energies, per U, are from rougher runs with fewer k-points, on the structure relaxed from parallel spins. With the full k-points, and relaxed only where that promised a gain, the best other state lies 0.1 meV per U lower. That is so slight that parallel spins are shown by convention. In the rougher runs, an opposed order at +0.1 meV per U has a gap in r²SCAN+rVV10 that is 0.07 eV wider than parallel spins'. The list leaves out further states, from +0.1 up."]}}